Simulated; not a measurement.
{"formula": "AgFeSe2", "space_group": "I-42d", "property": "the paramagnet's gap, local moments and mass enhancement, from its d electrons' repulsion", "method": {"name": "DFT+DMFT, starting from the crystal as relaxed in r²SCAN", "program": "w2dynamics 1.1.5; Quantum ESPRESSO 7.5; TRIQS 4.0.2", "settings": {"double_counting": "following", "bands": "pbesol", "kelvin": 600, "anion_u": true}, "run_in": "PBEsol+DMFT at 600 K", "in_general": "Dynamical mean-field theory solves open d shells' density–density repulsion by quantum Monte Carlo, without magnetic order, spin–orbit coupling or correlations between atoms. It starts from DFT, with a fixed U lowering anions' p levels. U is from linear response (±0.5 eV), and J 70% of the atom's. Gaps are mostly within 1 eV of measurement (Fe₂O₃'s is nearly doubled), γ within about threefold. Some Mott insulators stay metallic. This calculation starts from PBEsol's bands. In our tests its gaps on r²SCAN's and PBEsol's bands differed by up to about 0.8 eV, either way. On r²SCAN's its γ was lower in 9 of 10 metals, typically by 15%, and so further below measurement in 8. On r²SCAN's bands over a third of the high-spin oxides of Mn, Fe and Co didn't settle, and so got no values. On PBEsol's, the fluoride MnF₂'s gap is 2 to 4 eV too narrow. Quantum ESPRESSO gives the bands and U. TRIQS gives the orbitals and lattice sums, and w2dynamics the Monte Carlo, which TRIQS repeats. Our own scripts run the loop, fit the self-energy, and derive gaps, masses and γ."}, "values": {"paramagnet's_state_by_DMFT_(insulator_semimetal_bad_metal_damped_metal_or_Fermi_liquid)": null, "paramagnet's_gap_by_DMFT_in_eV": null, "magnetic_ions'_share_of_the_states_at_the_poorer_edge_of_the_gap_by_DMFT_taken_as_0_if_there_is_no_gap_or_a_wide_band_sets_it_in_%": null, "mass_enhancement_by_DMFT": null, "electronic_heat_capacity_coefficient_γ_by_DMFT_per_formula_unit_in_mJ/(mol_K²)": null, "paramagnet's_largest_lasting_local_moment_along_one_axis_by_DMFT_in_μB": null, "largest_instantaneous_local_moment_along_one_axis_by_DMFT_in_μB": null}, "structure": {"cell": {"a": 5.924, "c": 10.952}, "sites": [["Ag", "4a", 0, 0, 0], ["Fe", "4b", 0, 0, 0.5], ["Se", "8d", 0.2891, 0.25, 0.125]], "relaxed_in": "r²SCAN", "starting_structure": "a calculated one from the Alexandria database"}, "notes_on_the_results": {"notes": ["DFT+DMFT of the paramagnet at 600 K, by w2dynamics and TRIQS on Quantum ESPRESSO's PBEsol bands without spin. The p levels are lowered by a fixed U, from linear response in other compounds: 3 eV on Se. The d shells have U from linear response and J at 70% of the free atom's: 6.4 and 0.82 eV for Fe. Those of Ag have too few states just above or just below the Fermi level to count as open, and were left as bands.", "The paramagnet is an insulator, with a gap of 1.9 eV, where the bands have none. A wide band with few states sets that gap. The main bodies of states begin 2.7 eV apart, and are 28% Fe d on the filled side and 83% Fe d on the empty one.", "Fe's d shell went from 6.78 electrons in the bands to 5.27, far further than the density would allow if it were recalculated. So the numbers here are in doubt, and none counts as a result.", "Fe's d shell holds 5.27 electrons with its share of the bonds (6.78 in the bands), and that number fluctuates by ±0.52. Electrons in each orbital, lowest level first (x lies along a, and z at right angles to a and b): e (dx²−y²) 1.03; e (dz²) 1.03; t₂ (dxz and dyz) 1.07 × 2; t₂ (dxy) 1.07.", "Fe's moment is 4.69 μB at any instant, as a root mean square along one axis, and 4.66 μB of that lasts rather than being screened. Its d states peak at about +2.0 eV from the middle of the gap. Peaks that lie over 1 eV away are rough, and may merge. A broad band may give none, though it holds many states. The gap is found from a self-energy that is continued from imaginary frequencies, so gaps that differ by under about 0.4 eV may differ only by noise."]}, "run_times": {"this_calculation": ["Quantum ESPRESSO, DFPT@PBEsol linear-response Hubbard U with its ground state (8 atoms, 1 perturbed atom, coarse k- and q-meshes): 3.5 min on 16 vCPUs (AMD EPYC)."]}}